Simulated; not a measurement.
{"formula": "Sc11Cu4In9", "space_group": "Cmmm", "property": "Bader charges", "method": {"name": "r²SCAN, with Bader's analysis of the density", "program": "our DFT code", "known_error": "In our tests on over 100 crystals, our DFT code's and VASP's mean charges of an element differed by 0.01 e in the median, and by about 0.3 e at most, in perchlorates, where our DFT code's match a calculation with all the electrons."}, "notes": ["Sites are numbered by element in the order of the structure's list, and are given only where an element's atoms differ by 0.05 e or more.", "A Bader charge is not an oxidation state: in a salt it's usually smaller, and in an alloy it also counts how the atoms share the space.", "Our own script averages the atoms' charges, and gives any maximum of the density on a bond between two like atoms of a non-metal or metalloid to those atoms.", "Electrons between the atoms, as in an electride, count as an atom's unless the density has a maximum there."], "caution": "The crystal's structure or ground state is in some doubt; see the notes after the results.", "structure": {"cell": {"a": 13.758, "b": 20.576, "c": 3.473}, "sites": [["Sc", "2a", 0, 0, 0], ["Sc", "4g", 0.309, 0, 0], ["Sc", "4i", 0, 0.1584, 0], ["Sc", "4i", 0, 0.3716, 0], ["Sc", "8p", 0.2444, 0.171, 0], ["Cu", "8q", 0.1495, 0.3999, 0.5], ["In", "2c", 0.5, 0, 0.5], ["In", "8q", 0.108, 0.2615, 0.5], ["In", "8q", 0.1456, 0.0733, 0.5]], "relaxed_in": "r²SCAN", "starting_structure": "a calculated one from the Alexandria database"}, "values": {"mean_charges_e": {"Sc": 1.41, "Cu": -1.38, "In": -1.11}, "charges_of_unlike_sites_e": {"Sc1": 1.29, "Sc2": 1.51, "Sc3": 1.31, "Sc4": 1.51, "Sc5": 1.4, "In1": -0.68, "In2": -1.16, "In3": -1.17}, "mean_basin_volumes_Å3": {"Sc": 12.7, "Cu": 21.4, "In": 29.5}}, "ground_state": {"method": "r²SCAN", "program": "our DFT code", "energy_above_hull_meV_per_atom": 6, "magnetic_order": "antiferromagnetic", "kind_of_order_is_decided_in_this_method": false}, "notes_on_the_results": {"notes": ["The remaining notes are on the crystal's structure and ground state.", "The magnetic order is undecided, since the lowest states are too close to rank with confidence. DFT often gives a metal weak moments that the real one lacks, so this one's may not be real."]}, "run_times": {"this_property": ["Our DFT code, r²SCAN single point with Bader charges (48 atoms, 96 k-points, spin-polarised): 9.7 min on 16 vCPUs (Intel Xeon)."]}}